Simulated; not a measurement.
{"formula": "MnAm2SbO7", "space_group": "Imma", "property": "orbital make-up of the electronic states", "method": {"name": "r²SCAN+U (U = 1.7 eV on Mn), with Löwdin's projections of the states", "program": "our DFT code", "known_error": "In our tests on eleven compounds of Cr to Ni, VASP's U, which acts on other orbitals than our DFT code's, gave the d states 1 to 9 points more of the valence edge, in one made the lowest empty state another band's, and moved the d states' centre up by up to 0.4 eV and the anion's p down by up to 0.6 in the five where those were compared, while another choice of orbitals often changes a share by 10 to 60% of itself."}, "notes": ["Our DFT code projects the states on free atoms' orbitals, made orthogonal by Löwdin's method, and our own script averages over energy, so counts and shares are approximate.", "A shell's centre is the mean energy of the middle 80% of its filled states, over all its element's atoms, and its marks are the means around their 10% and 90% points. Its count includes its share of the bonds, so a formally empty shell has one too.", "What a shell has below the lowest energy that is counted, as in the 2s bands of N, O and F, is left out, so its count can be short.", "Energies are from the Fermi level, and states are counted down to −12 eV, or −17 for Sb 5s. A shell may have gaps between its marks, so its centre is a mean and needn't be a level. Weight in a distant band can pull a mark far out, and the centre too.", "The U lowers the filled states of the shell that it acts on and raises the empty ones, so these figures depend on its size.", "In reality the 5f states of Am are much changed by spin–orbit coupling and by correlation, which are left out, so their figures are only a rough guide.", "Densities of states are of both spins, and are converged to about 5%, except beside narrow peaks and in dips. Those at the Fermi level are averaged over about 0.1 eV, so beside a steep edge they take in its tail.", "The rest of the states lies in shells that aren't named, such as most elements' outer s, or in no orbital, as between the atoms. Most metals' empty p shells aren't projected on, so their neighbours' counts and shares take in part of that weight.", "The d shell of Am is wide enough to take in part of the neighbours' states, so its weight in the filled states and at the Fermi level can be too high.", "These states are calculated without spin–orbit coupling, which would split Sb 5p.", "The remaining notes are on the crystal's structure and ground state.", "Nearly all the compounds of Am from which the hull is built are copies of like elements' compounds, so a missing competing phase is likelier than usual.", "A partly filled 5f shell has several states in r²SCAN, and a calculation can end in one that is up to 0.1 eV per atom above the lowest, with another gap and another ranking of the magnetic orders. In our tests against measurement, r²SCAN bound trivalent americium too weakly, by about 0.8 eV for each Am atom, and tetravalent by 0.4. So it can make americium divalent where it really isn't.", "The ground state's moments on americium are the spins alone, without the orbital moments that spin–orbit coupling brings. In trivalent americium, the usual kind, the orbital moment cancels the spin, so americium may really have no moment.", "r²SCAN puts the filled 5f levels of americium too high and the empty ones too low, which can close a gap, and then makes its magnetic order unreliable.", "r²SCAN+U can choose the wrong magnetic order, or give one to a crystal that really has none."], "caution": "The crystal's structure or ground state is in some doubt; see the notes after the results.", "values": {"filled_shells": {"Mn 3d": {"electrons_per_atom": 4.9, "centre_eV": -3.83, "lower_mark_eV": -5.8, "upper_mark_eV": -1.2}, "Am 6d": {"electrons_per_atom": 1.1, "centre_eV": -4.82, "lower_mark_eV": -6.5, "upper_mark_eV": -2.5}, "Am 5f": {"electrons_per_atom": 6.2, "centre_eV": -1.04, "lower_mark_eV": -2.7, "upper_mark_eV": -0.4}, "Sb 5s": {"electrons_per_atom": 0.7, "centre_eV": -9.61, "lower_mark_eV": -10.5, "upper_mark_eV": -5.9}, "Sb 5p": {"electrons_per_atom": 1.1, "centre_eV": -6.48, "lower_mark_eV": -8.0, "upper_mark_eV": -4.4}, "O 2p": {"electrons_per_atom": 4.9, "centre_eV": -4.25, "lower_mark_eV": -6.6, "upper_mark_eV": -2.5}}, "states_at_the_fermi_level_per_eV_per_atom": 0.39, "mean_states_per_eV_per_atom_in_ranges_from_the_fermi_level": {"−1.5 to 0 eV": 0.77, "−0.3 to 0 eV": 0.44, "0 to 0.3 eV": 0.14, "0 to 1.5 eV": 0.18}, "shares_at_the_fermi_level_percent": {"Am 5f": 69, "O 2p": 19, "Mn 3d": 7, "Am 6d": 2, "the rest": 3}, "states_at_the_fermi_level_per_eV_per_atom_of_its_element": {"Mn 3d": 0.29, "Am 6d": 0.046, "Am 5f": 1.47, "Sb 5s": 0.004, "Sb 5p": 0.009, "O 2p": 0.12}}, "structure": {"cell": {"a": 7.216, "b": 7.517, "c": 10.443}, "sites": [["Mn", "4c", 0.25, 0.25, 0.25], ["Am", "4a", 0, 0, 0], ["Am", "4d", 0.25, 0.25, 0.75], ["Sb", "4b", 0, 0, 0.5], ["O", "4e", 0, 0.25, 0.1653], ["O", "4e", 0, 0.25, 0.5705], ["O", "4e", 0, 0.25, 0.8771], ["O", "16j", 0.203, 0.0319, 0.3751]], "relaxed_in": "r²SCAN+U (U = 1.7 eV on Mn)", "starting_structure": "a guess, made by putting other elements into another crystal's structure, with its cell estimated from like compounds, by learned potentials and a fit to DFT's volumes"}, "ground_state": {"method": "r²SCAN+U", "program": "our DFT code", "energy_above_hull_meV_per_atom": 16, "magnetic_order": "ferromagnetic", "kind_of_order_is_decided_in_this_method": false}, "notes_on_the_results": {"notes": ["Within 1.5 eV of the Fermi level the density of states, per eV and atom and averaged over about 0.1 eV, is highest (1.22) at −1.10 eV. It stays above half of that from −1.48 to −0.48 eV. Within 1.5 eV of the Fermi level it is lowest (0.000) at the upper end of that range.", "The remaining notes are on the crystal's structure and ground state.", "The electrons with a U may settle in several states, and this is the lowest that a search found in this cell.", "The crystal comes out as a metal with its U, which suits insulators: a U favours moments, and an order of charges or orbitals that would open a gap can be missed."]}, "run_times": {"this_property": ["Our DFT code, r²SCAN+U single point with density of states (22 atoms, 7×7×7 k-mesh, 13×13×13 k-mesh for the density of states, spin-polarised): 6.9 min on 16 vCPUs (Intel Xeon)."]}}